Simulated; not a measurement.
{"formula": "CrTiF5", "space_group": "C2/m", "property": "electronic permittivity and Born charges", "method": {"name": "HSE06 perturbation theory, with the ions held, on the structure from r²SCAN+U (U = 1 eV on Cr and 1.4 eV on Ti), in its magnetic order", "program": "dft", "known_error": "In our tests of HSE06 on 15 magnetic insulators, beside four in which it gave no value or didn't finish, the electronic permittivity was typically 6% from the measured one, and no crystal's mean error was much over 10%, except in two compounds of Eu, whose values were 20 and 51% too high."}, "notes": ["The indices and the reflectance, at normal incidence, hold well below the gap and above the vibrations, and the polarisability is by Clausius and Mossotti's relation. A single permittivity is a mean over directions, and the single index and the reflectance follow from the mean electronic permittivity. The principal indices are listed lowest first, and the birefringence is their spread.", "Tensors have x along a and y in the plane of a and b, and a Born tensor is that of the atom at its site's listed position, with a row for each direction of the field. An element's sites are numbered in the structure's order.", "The structure's stability wasn't tested in HSE06.", "The remaining notes are on the crystal's structure and ground state.", "In our tests on five chlorides and bromides, the gap in r²SCAN with a U was up to 1.5 eV too narrow. We have tested no fluoride, whose gap may be several eV too narrow.", "r²SCAN+U can choose the wrong magnetic order, or give one to a crystal that really has none.", "With a U, an order of the d orbitals can distort a crystal far more than it really does."], "caution": "The crystal's structure or ground state is in some doubt; see the notes after the results.", "values": {"electronic_permittivity": 2.29, "refractive_index": 1.51, "principal_refractive_indices": [1.482, 1.523, 1.534], "birefringence": 0.052, "reflectance_below_the_gap": 0.042, "electronic_polarisability_Å3_per_formula_unit": 7.25, "electronic_permittivity_tensor": [[2.31, 0, -0.04], [0, 2.35, 0], [-0.04, 0, 2.21]], "born_charges_e": [{"site": "Cr", "mean": 2.25, "tensor": [[2.39, 0, -0.48], [0, 2.59, 0], [-0.35, 0, 1.78]]}, {"site": "Ti", "mean": 3.68, "tensor": [[3.51, 0, -0.01], [0, 4.09, 0], [-0.18, 0, 3.45]]}, {"site": "F1", "mean": -1.25, "tensor": [[-0.97, 0, 0.66], [0, -0.64, 0], [0.65, 0, -2.15]]}, {"site": "F2", "mean": -1.2, "tensor": [[-0.61, 0, 0.02], [0, -2.4, 0], [0.02, 0, -0.57]]}, {"site": "F3", "mean": -1.15, "tensor": [[-1.86, 0, -0.1], [0, -0.62, 0], [-0.08, 0, -0.97]]}]}, "structure": {"cell": {"a": 7.239, "b": 7.772, "c": 3.964, "beta": 114.96}, "sites": [["Cr", "2a", 0, 0, 0], ["Ti", "2b", 0, 0.5, 0], ["F", "2d", 0, 0.5, 0.5], ["F", "4g", 0, 0.2527, 0], ["F", "4i", 0.1942, 0, 0.768]], "relaxed_in": "r²SCAN+U (U = 1 eV on Cr and 1.4 eV on Ti)", "starting_structure": "a calculated one from the Alexandria database"}, "ground_state": {"method": "r²SCAN+U", "program": "dft", "energy_above_hull_meV_per_atom": 17, "magnetic_order": "antiferromagnetic"}, "notes_on_the_results": {"notes": ["The remaining notes are on the crystal's structure and ground state.", "The crystal's relaxation began in space group Immm with 7 atoms in the primitive cell, and didn't keep that symmetry.", "The lowest calculated mixture of competing phases rests on the fitted energy of Cr, with which that metal's compounds are usually off by 0.1 eV for each of its atoms, and seldom by over 0.3. Alloys and other metal-rich compounds of Cr are left out in r²SCAN+U, and one of them might lower the mixture."]}, "run_times": {"this_property": ["HSE06 single point (14 atoms, 32 k-points, spin-polarised): 2.5 min on 16 vCPUs (Intel Xeon).", "HSE06 DFPT permittivity and Born charges with their ground state (14 atoms, 32 k-points, further k-points of its own for the field's response, spin-polarised): 2.9 min on 32 vCPUs (Intel Xeon).", "Together these used 2.2 vCPU-hours."]}}